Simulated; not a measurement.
{"formula": "La2Ge2Si", "space_group": "C2/m", "property": "plasma frequency and Fermi velocity", "method": {"name": "r²SCAN", "program": "The DFT code and BoltzTraP2 26.3.1", "known_error": "In our tests on 28 metals, its plasma frequencies missed the measured ones by 13% in the median and were mostly too high, most of all in the magnets Fe and FeSn, at 1.7 and 2.6 times the measured."}, "notes": ["BoltzTraP2 interpolated the bands from 1713 irreducible k-points. The sums over the Fermi surface are at 300 K, without spin–orbit coupling. The plasma frequency is Drude's, unscreened. All electrons are taken to have one mean free path λ, which isn't calculated. Correlations that make electrons heavier are left out."], "values": {"plasma_frequency_eV": 3.08, "rms_fermi_velocity_1e5_m_per_s": 4.45, "resistivity_times_mean_free_path_1e-16_ohm_m2": 25.6, "lowest_plasma_frequency_eV": 2.07, "highest_plasma_frequency_eV": 3.83, "resistivity_times_mean_free_path_along_best_axis_1e-16_ohm_m2": 20.3, "resistivity_times_mean_free_path_along_worst_axis_1e-16_ohm_m2": 45.4}, "structure": {"cell": {"a": 11.35, "b": 4.325, "c": 10.781, "beta": 110.82}, "sites": [["La", "4i", 0.0889, 0, 0.4016], ["La", "4i", 0.3005, 0, 0.8609], ["Ge", "4i", 0.0511, 0, 0.9147], ["Ge", "4i", 0.3456, 0, 0.3596], ["Si", "4i", 0.4452, 0, 0.1959]], "relaxed_in": "r²SCAN", "starting_structure": "a calculated one from the Alexandria database"}, "ground_state": {"method": "r²SCAN", "program": "dft", "energy_above_hull_meV_per_atom": 38, "magnetic_order": "none"}, "notes_on_the_results": {"notes": ["The plasma frequency is 3.83 eV along b, 3.08 at 7° from a and 2.07 at 7° from the normal to the ab plane, with a root mean square of 3.08. On their own k-mesh, these sums have 0.45 states per eV and atom at the Fermi level.", "The resistivity times λ is 20.3 × 10⁻¹⁶ Ω m² along b, 21.8 at 9° from a and 45.4 at 9° from the normal to the ab plane, with a harmonic mean of 25.6."]}, "run_times": {"this_property": ["r²SCAN single point with band energies (10 atoms, 200 k-points, bands at 85 k-points): 21 s on 4 vCPUs (AMD EPYC 9R45).", "r²SCAN single point with band energies, 2 runs (10 atoms, 200 k-points): 3 s (bands at 262 k-points) and 3 s (bands at 320 k-points) on one H100 GPU.", "r²SCAN single point with band energies, 4 runs (10 atoms, 200 k-points): from 26 s (bands at 614 k-points) to 45 s (bands at 320 k-points) on 16 vCPUs, summing to 2.5 min.", "BoltzTraP2, band interpolation and Boltzmann transport, 4 runs (10 atoms, 5 bands): from 3 s (85 irreducible k-points) to 14 s (1,713 irreducible k-points) on 4 vCPUs (AMD EPYC), summing to 26 s.", "Together these used 44 vCPU-minutes and 6 s of an H100."]}}